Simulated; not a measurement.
{"formula": "Ti2MnSi2", "space_group": "Immm", "property": "relaxed structure and formation energy", "method": {"name": "r²SCAN", "program": "dft", "known_error": "On magnetic metals in our tests, it missed measured formation enthalpies by 0.08 eV per atom and volumes by 2% on average. Its competing phases and elements may have used any of our builds. Put on one zero, their energies agreed within 0.13 meV per atom in nine of ten, but about one magnetic run in fifty ended in another state."}, "notes": ["A learned potential took the relaxation's first steps, and DFT finished it. No distortion of lower symmetry was looked for, except any that an order of spins or orbitals brings, so the crystal may be unstable against one.", "The hull is built from a list of measured and predicted phases of these elements, in the same method. Most of those were relaxed by a learned potential and then loosely by DFT, which in a few left the potential's cell as it was.", "In our tests the cohesive energies of 22 transition metals missed by 0.4 eV per atom on average, and a compound carries its elements' errors in proportion.", "The states at the Fermi level are averaged over about 0.1 eV.", "The formation energy is relative to ω-Ti (lower in r²SCAN than its usual form), antiferromagnetic δ-Mn (lower in r²SCAN than its usual form) and diamond Si.", "Our list of phases has no other structure of this formula, so none was compared.", "r²SCAN can give a metal moments that are too large, or that the real one lacks, and can choose the wrong order."], "values": {"formation_energy_eV_per_atom": -0.665, "energy_above_hull_meV_per_atom": 53, "cohesive_energy_eV_per_atom": 5.05, "band_gap_eV": 0.0, "states_at_fermi_level_per_eV_per_atom": 0.29, "unenhanced_sommerfeld_coefficient_mJ_per_K2_per_mol_of_atoms": 0.69, "density_g_per_cm3": 4.74, "volume_Å3_per_atom": 14.49, "magnetic_order": "antiferromagnetic", "kind_of_order_is_decided_in_this_method": true, "net_moment_μB_per_formula_unit": 0.0, "dimensions_of_bonding": 3, "is_polar": false, "nearest_neighbours_Å": {"Si–Si": 2.33, "Mn–Si": 2.36, "Ti–Si": 2.65}, "neighbours": {"Ti": "6 Si (2 at 2.65 and 4 at 2.67 Å), 4 Mn (2 at 2.89 and 2 at 3.02 Å) and 5 Ti (1 at 3.03 and 4 at 3.28 Å)", "Mn": "4 Si at 2.36 Å and 8 Ti (4 at 2.89 and 4 at 3.02 Å) [distorted icosahedron]", "Si": "1 Si at 2.33 Å, 2 Mn at 2.36 Å and 6 Ti (2 at 2.65 and 4 at 2.67 Å)"}, "shortest_distances_of_other_pairs_Å": {"Mn–Mn": 3.72}, "lowest_mixture_of_other_formulas": [{"formula": "TiMnSi", "space_group": "P-62m", "share_of_atoms": 0.6, "formation_energy_eV_per_atom": -0.667, "structure_is_by_analogy": true}, {"formula": "TiSi", "space_group": "Pnma", "share_of_atoms": 0.4, "formation_energy_eV_per_atom": -0.796, "structure_is_from": "the Materials Project"}], "energy_above_that_mixture_meV_per_atom": 53}, "structure": {"cell": {"a": 3.722, "b": 5.213, "c": 7.467}, "sites": [["Ti", "4i", 0, 0, 0.2968], ["Mn", "2b", 0, 0.5, 0.5], ["Si", "4g", 0, 0.277, 0]], "relaxed_in": "r²SCAN", "before_relaxation": {"source": "a calculated one from the Alexandria database", "space_group": "Immm", "cell": {"a": 3.746, "b": 4.987, "c": 7.54}, "sites": [["Ti", "4i", 0, 0, 0.2967], ["Mn", "2b", 0, 0.5, 0.5], ["Si", "4g", 0, 0.264, 0]]}}, "notes_on_the_results": {"notes": ["It has no gap, as the valence and conduction bands overlap, by at least 0.64 eV."]}, "run_times": {"relaxation_and_ground_state": ["The learned potential PET-OMat, first guess at the structure, which DFT may not use (5 atoms): 9 s on 4 vCPUs (AMD EPYC).", "r²SCAN single point, 11 runs: from 6 s (5 atoms, 576 k-points, light settings) to 19 s (5 atoms, 540 k-points, spin-polarised, light settings) on 4 vCPUs (Intel Xeon), summing to 2.3 min.", "r²SCAN single point, 9 runs (spin-polarised): from 5 s (10 atoms, 288 k-points, light settings) to 30 s (20 atoms, 160 k-points, light settings) on 16 vCPUs, summing to 2.0 min.", "r²SCAN relaxation, 3 runs (spin-polarised): from 9 s (5 atoms, 576 k-points, 9 steps) to 23 s (10 atoms, 280 k-points, 6 steps) on 16 vCPUs, summing to 46 s.", "r²SCAN single point with band energies, 4 runs (10 atoms, 600 k-points, spin-polarised): from 10 s (bands at 7 k-points) to 38 s (bands at 834 k-points) on 16 vCPUs, summing to 80 s.", "Together these used 76 vCPU-minutes."]}}